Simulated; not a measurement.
{"formula": "CaMgGe2O6", "space_group": "C2/c", "property": "lattice thermal conductivity", "of": {"temperature_K": 300}, "method": {"name": "the phonons' Boltzmann equation with three-phonon, four-phonon and isotope scattering, and wave-like tunnelling between branches, on forces from r²SCAN", "program": "The DFT code, phono3py 4.13 and FourPhonon 1.3, with our own scripts for the force constants", "known_error": "In our test of r²SCAN near 300 K on 44 crystals that are bonded in three dimensions, it lay typically 13% above single crystals' measured values and 50% above polycrystals', and one in ten was off by a factor of 2."}, "notes": ["Ca and Mg are ordered here on sites with like surroundings, over which a real sample may mix them at random. The conductivity is the ordered model's. Scattering by disorder is left out, so the disordered alloy's may be several times lower, above all where it mixes unlike masses.", "The conductivity is a mean over directions, for the perfect lattice as it is at 0 K, whether or not that survives to this temperature.", "The force constants were fitted to the forces in 70 randomly displaced supercells, with Born charges found by perturbation theory with r²SCAN.", "The strongest bonds set the cubic forces' share, which says little of a loosely held atom.", "The carriers' medians are weighted by the heat that each mode carries, and that of the free path needn't be the product of the other two. These medians follow whichever modes still carry the heat, so more scattering can raise them.", "Branches are counted from the lowest at each wavevector.", "The phonons' mesh has 350 wavevectors, and a listed mode's share of the heat is that of all its equivalent wavevectors together. The modes nearest Γ also stand for the longer waves that the mesh misses, so their shares, and those of the lowest frequencies, depend on the mesh.", "Tunnelling between branches is in the conductivity, and is left out of the shares of the heat and of the medians.", "Wavevectors q are in the reciprocal axes of the conventional cell.", "The remaining notes are on the crystal's structure and ground state.", "A crystal with this formula and space group has been made, but this one began from another, predicted structure, and needn't have the same arrangement of atoms.", "The gap in r²SCAN is typically 20 to 30% too narrow, by our tests."], "values": {"conductivity_W_per_m_K": 4.0, "conductivity_by_axis_W_per_m_K": {"a": 3.6, "b": 3.0, "c": 5.0}, "principal_conductivities_W_per_m_K": [3.0, 3.1, 5.9], "isotopically_pure_conductivity_W_per_m_K": 4.0, "conductivity_in_100_nm_grains_W_per_m_K": 3.2, "conductivity_by_axis_within_one_100_nm_grain_W_per_m_K": {"a": 2.9, "b": 2.4, "c": 4.1}, "frequency_below_which_heat_is_carried_in_100_nm_grains_cm-1": {"50%": 100, "90%": 311}, "percent_of_heat_by_the_lowest_three_branches_in_100_nm_grains": 46, "lattice_thermal_diffusivity_mm2_per_s": 1.6, "isochoric_heat_capacity_MJ_per_m3_K": 2.49, "heat_carriers": {"median_free_path_nm": 11, "median_speed_km_per_s": 3.1, "median_lifetime_ps": 3.9, "percent_of_heat_capacity_that_carries_half_the_heat": 1.2}, "frequency_below_which_heat_is_carried_cm-1": {"50%": 85, "90%": 284}, "percent_of_heat_by_frequency_cm-1": {"0 to 50": 24, "50 to 100": 36, "100 to 150": 17, "150 to 200": 7, "200 to 250": 5, "250 to 300": 4, "300 to 350": 2, "350 to 400": 2, "over 400": 4}, "percent_of_heat_by_branch": {"1": 15, "2": 21, "3": 14, "4": 17, "5": 3, "6": 3, "7 to 60": 26}, "modes_that_carry_the_most_heat": [{"branch": 4, "at": "q = (0, 0, 1/7)", "equivalent_wavevectors": 2, "frequency_cm-1": 70, "speed_km_per_s": 7.6, "lifetime_ps": 18, "percent_of_heat": 6.3}, {"branch": 3, "at": "q = (1/5, 0, 0)", "equivalent_wavevectors": 2, "frequency_cm-1": 47, "speed_km_per_s": 6.8, "lifetime_ps": 19, "percent_of_heat": 3.9}, {"branch": 3, "at": "q = (0, 1/5, 0)", "equivalent_wavevectors": 2, "frequency_cm-1": 42, "speed_km_per_s": 5.8, "lifetime_ps": 16, "percent_of_heat": 2.4}, {"branch": 2, "at": "q = (0, 1/5, 0)", "equivalent_wavevectors": 2, "frequency_cm-1": 29, "speed_km_per_s": 4.1, "lifetime_ps": 29, "percent_of_heat": 2.2}, {"branch": 4, "at": "q = (1/5, 0, 1/7)", "equivalent_wavevectors": 2, "frequency_cm-1": 95, "speed_km_per_s": 6.9, "lifetime_ps": 11, "percent_of_heat": 2.2}, {"branch": 4, "at": "q = (0, 1/5, 1/7)", "equivalent_wavevectors": 4, "frequency_cm-1": 85, "speed_km_per_s": 5.8, "lifetime_ps": 6.5, "percent_of_heat": 2.1}, {"branch": 2, "at": "q = (0, 1/5, 1/7)", "equivalent_wavevectors": 4, "frequency_cm-1": 42, "speed_km_per_s": 3.5, "lifetime_ps": 15, "percent_of_heat": 1.8}, {"branch": 3, "at": "q = (1/5, 1/5, 0)", "equivalent_wavevectors": 4, "frequency_cm-1": 62, "speed_km_per_s": 5.7, "lifetime_ps": 5.7, "percent_of_heat": 1.5}], "heat_capacity_weighted_anharmonic_linewidth_percent_of_frequency": 2.2, "cubic_forces_at_classical_thermal_displacements_percent_of_harmonic": 15, "four_phonon_percent_of_heat_carrying_phonons_scattering": 9, "tunnelling_percent_of_conductivity": 13}, "structure": {"cell": {"a": 9.822, "b": 9.624, "c": 5.257, "beta": 99.75}, "sites": [["Ca", "4e", 0, 0.0988, 0.25], ["Mg", "4e", 0, 0.7221, 0.25], ["Ge", "8f", 0.1973, 0.4098, 0.2764], ["O", "8f", 0.1113, 0.2781, 0.1023], ["O", "8f", 0.1238, 0.1036, 0.6614], ["O", "8f", 0.1467, 0.4329, 0.5918]], "relaxed_in": "r²SCAN", "starting_structure": "a calculated one from the Alexandria database"}, "ground_state": {"method": "r²SCAN", "program": "dft", "energy_above_hull_meV_per_atom": 70, "magnetic_order": "none"}, "notes_on_the_results": {"notes": ["The direction of the lowest principal value lies along b.", "The conductivity would be 9% higher without four-phonon scattering, and 1% lower in the relaxation-time approximation.", "Our own correction for the longest sound waves, which phono3py's mesh samples poorly, gives 13% of the conductivity.", "The grains' walls are taken to scatter every phonon. The conductivity in grains includes 0.54 W/(m K) of tunnelling, which was calculated again with the walls' scattering added to the modes' widths. The values by axis within one grain include tunnelling.", "Tunnelling isn't calculated again for the mean values without four-phonon scattering and with one isotope of each element, but is held at 0.54 W/(m K).", "By the fitted force constants, the lowest optical mode at Γ is 60 cm⁻¹, with 40% of its kinetic energy on Ge, 37% on Ca and 23% on O; and the lowest mode of the waves that double the cell, at q = (1/2, 1/2, 0), is 71 cm⁻¹, with 52% of its kinetic energy on Ge, 25% on O and 16% on Ca. A mode can be low because its atoms are heavy, so these shares needn't show which atom is held most loosely.", "A separate calculation of its harmonic spectrum, by frozen waves, found no imaginary mode at its own wavevectors.", "The remaining notes are on the crystal's structure and ground state.", "The crystal lies 70 meV per atom above another structure of this formula, one from OQMD in space group C2/c too but with its atoms arranged differently."]}, "run_times": {"this_property": ["Drawing of randomly displaced supercells: 2 s on 4 vCPUs (AMD EPYC).", "r²SCAN single point, 66 runs: from 8 s (80 atoms, 4 k-points) to 23 s (100 atoms, 2×2×2 k-mesh) on 16 vCPUs, summing to 14 min.", "r²SCAN single point, 8 runs (60 atoms): from 12 s (4 k-points) to 22 s (6 k-points) on 4 vCPUs (AMD EPYC), summing to 2.4 min.", "r²SCAN DFPT permittivity and Born charges with their ground state (20 atoms, 40 k-points, further k-points of its own for the field's response): 22 s on 16 vCPUs (AMD EPYC).", "phono3py and FourPhonon, phonon Boltzmann transport with three-phonon scattering and randomly sampled four-phonon processes, after a fit of force constants to given forces (20 atoms, 350 three-phonon q-points): 5.8 min on 16 vCPUs (AMD EPYC).", "Together these used 5.5 vCPU-hours."]}}